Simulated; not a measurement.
{"formula": "EuF2", "space_group": "Fm-3m", "property": "surface energy and work function", "of": {"face": "(1 1 1)", "termination": "F, with Eu at 0.84 Å beneath it as cut"}, "method": {"name": "r²SCAN on a slab", "program": "dft", "known_error": "In our r²SCAN tests on four faces of Fe and Ni, work functions were 0.25 to 1.0 eV too low, and Fe's mean surface energy matched measurement; other magnets' are untested."}, "notes": ["The slab was started in the crystal's magnetic order, and no other was tried at the face.", "The surface stress is rough: in our test on one face of a metal, it went from 0.8 to 1.9 N/m with the mesh and the thickness.", "The moments are sizes, for each element's outermost atoms, however deep those lie. Each is within a sphere whose radius is about 0.4 of its atom's shortest bond, so a change in that bond at the face changes the value by that alone.", "The cut breaks 13.7 Eu–F (2.51 Å) bonds per nm², for the two new faces together.", "The slab is bare and stoichiometric. A learned potential (PET-OMat) chose its cut and starting positions, from which r²SCAN relaxed it. A reconstruction may have been missed, and no other thickness was tried.", "The remaining notes are on the crystal's structure and ground state.", "r²SCAN can make the volume of a compound of divalent Eu 5% too small.", "Going by its formulas, the lowest mixture of competing phases holds more trivalent Eu than the crystal does. r²SCAN binds that ion too weakly, and so puts the crystal too low against that mixture, by up to about 60 meV per atom.", "r²SCAN puts europium's filled 4f states too high, so the real gap may be much wider than r²SCAN's.", "r²SCAN can choose the wrong magnetic order, or give one to a crystal that really has none."], "caution": "Some of these results are doubtful; see the notes after them.", "structure": {"cell": {"a": 5.807}, "sites": [["Eu", "4a", 0, 0, 0], ["F", "8c", 0.25, 0.25, 0.25]], "relaxed_in": "r²SCAN", "starting_structure": "a measured one from the Crystallography Open Database", "slab": {"atoms": 12, "thickness_A": 13.4, "surface_cell": {"a": 4.11, "b": 4.11, "gamma": 120.0}}}, "values": {"surface_energy_J_per_m2": 0.43, "work_function_eV": 1.62, "tensile_surface_stress_averaged_over_directions_N_per_m": 1.0, "outer_atoms_move_out_from_slab_middle_A": {"F": -0.08}, "moment_within_spheres_of_topmost_atoms_μB": {"Eu": 6.77}, "their_moment_within_spheres_in_the_crystal_μB": {"Eu": 6.78}}, "ground_state": {"method": "r²SCAN", "program": "dft", "energy_above_hull_meV_per_atom": 0, "magnetic_order": "ferromagnetic", "kind_of_order_is_decided_in_this_method": false}, "notes_on_the_results": {"notes": ["Those differ slightly, which adds to the error of any difference between the runs, and can by itself fail a check.", "The slab has a gap of 0.13 eV, at whose middle the Fermi level is taken.", "The remaining notes are on the crystal's structure and ground state.", "The magnetic order is undecided, since the lowest states are too close to rank with confidence.", "The gap depends on the order: in r²SCAN and on the same k-points, another state, with opposed spins and no net moment, has a gap of 0.30 eV."]}, "run_times": {"this_property": ["The learned potential PET-OMat, first guess at the structure, which DFT may not use (3 atoms): 13 s on 4 vCPUs (AMD EPYC).", "The learned potential PET-OMat, screening and relaxations of candidate slabs, 3 runs (at most 96 atoms): from 19 s (1 face) to 64 s (7 faces) on 16 vCPUs (AMD EPYC), summing to 1.7 min.", "r²SCAN relaxation in a fixed cell, 4 runs (spin-polarised, cell with vacuum): from 22 s (12 atoms, 81 k-points, 5 steps) to 3.7 min (30 atoms, 36 k-points, 4 steps) on 16 vCPUs (Intel Xeon), summing to 5.6 min.", "r²SCAN single point, 4 runs (spin-polarised): from 35 s (12 atoms, 196 k-points, cell with vacuum) to 75 s (6 atoms, 2,240 k-points) on 16 vCPUs (Intel Xeon), summing to 4.0 min.", "r²SCAN single point, 2 runs (3 atoms, spin-polarised): 45 s (3,920 k-points) and 2.9 min (4,480 k-points) on 4 vCPUs (Intel Xeon).", "r²SCAN single point with band energies (12 atoms, 196 k-points, bands at 16 k-points, spin-polarised, cell with vacuum): 41 s on 16 vCPUs (Intel Xeon).", "r²SCAN single point, 2 runs (spin-polarised, cell with vacuum): 2.5 min (15 atoms, 140 k-points) and 12 min (30 atoms, 70 k-points) on 16 vCPUs (Intel Xeon).", "Together these used 7.4 vCPU-hours.", "These runs were for 4 cuts of its faces together."]}}